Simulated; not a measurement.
{"formula": "LaRu2", "space_group": "P6_3/mmc", "property": "optical response and colour of a metal", "method": {"name": "r²SCAN", "program": "dft", "known_error": "In our tests on 21 metals, its reflectance near 633 nm missed the measured one by 4 percentage points in the median, but by 19 to 28 in copper, TiN and AuAl₂, and in an earlier test by 38 in VN."}, "notes": ["The spectrum is that of independent particles, without local fields or spin–orbit coupling. The free electrons' damping isn't calculated, but taken as 0.1 eV. The transitions between bands are smeared by 0.1 eV, and their lifetimes, which would smooth peaks and dips, are left out.", "A reflectance is a flat surface's at normal incidence, and the colour is that of its mirror reflection in daylight. They and ε are means over polarisations. The film is free-standing and has that mean ε, and the sunlight is AM1.5G. The sphere is far smaller than the wavelength, and a value for a range is a mean over photon energy.", "r²SCAN misplaces the f levels of La, so the transitions from or to them are unreliable.", "The lowest plasmon is taken as the first energy at which ε₁ rises through zero with an ε₂ under 2, or under 5 if that zero is sharp. The strongest peak of energy loss can lie far higher. Over 8 eV ε₁ often grazes zero, so the plasmon can be many eV wide, and another zero could have counted. Its energy hasn't been tested against measurement."], "values": {"unscreened_plasma_energy_of_free_electrons_eV": 3.63, "least_unscreened_plasma_energy_over_polarisations_eV": 3.47, "polarisation_of_plasmon_and_onset": "none, as they are those of the mean ε", "lowest_plasmon_eV": 10.77, "interband_onset_eV": null, "reflectance_percent": {"450 nm": 61, "550 nm": 62, "633 nm": 66, "650 nm": 67}, "permittivity_at_633_nm": {"ε1": -8.2, "ε2": 35}, "interband_ε2": {"0.5 eV": 96, "0.75 eV": 85, "1 eV": 54, "1.25 eV": 43, "1.5 eV": 46, "2 eV": 33, "3 eV": 21, "5 eV": 9.8}, "plasmonic_quality_−ε1/ε2_at_633_nm": 0.23, "colour_CIELAB": {"L*": 83, "a*": 2, "b*": 2, "C*": 3}, "sunlight_absorbed_by_an_opaque_piece_percent": 34, "daylight_through_a_10_nm_film_percent": 14, "width_of_hyperbolic_range_eV": 0.0, "absorption_of_a_small_sphere_in_water_um2_per_um3": {"400 to 700 nm": 10, "700 to 1350 nm": 3.1}, "mean_interband_ε2_from_800_to_2500_nm": 63}, "structure": {"cell": {"a": 5.304, "c": 9.275}, "sites": [["La", "4f", "1/3", "2/3", 0.0695], ["Ru", "2a", 0, 0, 0], ["Ru", "6h", 0.8313, 0.6626, 0.25]], "relaxed_in": "r²SCAN", "starting_structure": "a calculated one from the Open Quantum Materials Database"}, "ground_state": {"method": "r²SCAN", "program": "dft", "energy_above_hull_meV_per_atom": 38, "magnetic_order": "none"}, "notes_on_the_results": {"notes": ["The free electrons' plasma energy is 3.63 eV (3.7 across c and 3.5 along c). The mean ε₁ first rises through zero at 0.42 eV, but with an ε₂ of 107 that is too damped to count as a plasmon. The lowest zero that is sharp, or has little loss, is the plasmon at 10.77 eV.", "The mean ε₂ of the transitions between bands is already over 1 at 0.3 eV, the lowest energy that is looked at, so no onset is given. A clear window, in which it stays under 1 just above the plasmon, is looked for only where the plasmon lies under 5 eV.", "The absorption of a small sphere of it in water has no strong, clear peak between 0.5 and 5 eV, but rises to 48 μm² per μm³ by 5 eV. The sphere's plasmon needs ε₁ near −3.5 and a small ε₂.", "From 1.14 eV to 1.48 eV, ε₁ is negative for one polarisation and positive for another, and that is the widest of several such stretches. But to count as hyperbolic it has to be larger in size than ε₂ in both, and no such range is 0.05 eV wide. Within that stretch it comes nearest at 1.16 eV, where ε is −2.1 + 52i across c and 1.9 + 33i along c."]}, "run_times": {"this_property": ["r²SCAN single point with independent-particle optics (12 atoms, 320 k-points, 242 bands, k·p interpolation between the k-points): 5.1 min on 4 vCPUs (Intel Xeon)."]}}